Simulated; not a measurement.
{"formula": "Ca3Ag2Ga4", "space_group": "C2/m", "property": "orbital make-up of the electronic states", "method": {"name": "r²SCAN, with Löwdin's projections of the states", "program": "our DFT code", "known_error": "In our tests on 61 crystals, our DFT code and VASP agreed within 0.05 eV on a centre and 1 point on a share nine times in ten, but another choice of orbitals often changes a share by 10 to 60% of itself, and typically moves a centre by 0.1 eV, or by 0.3 for an early metal's d and 0.7 for a metal's p."}, "notes": ["Our DFT code projects the states on free atoms' orbitals, made orthogonal by Löwdin's method, and our own script averages over energy, so counts and shares are approximate.", "A shell's centre is the mean energy of the middle 80% of its filled states, over all its element's atoms, and its marks are the means around their 10% and 90% points. Its count includes its share of the bonds, so a formally empty shell has one too.", "Energies are from the Fermi level, and states are counted down to −12 eV, or −17 for Ga 4s and Ga 4p. A shell may have gaps between its marks, so its centre is a mean and needn't be a level. Weight in a distant band can pull a mark far out, and the centre too.", "Densities of states are of both spins, and are converged to about 5%, except beside narrow peaks and in dips. Those at the Fermi level are averaged over about 0.1 eV, so beside a steep edge they take in its tail.", "The rest of the states lies in shells that aren't named, such as most elements' outer s, or in no orbital, as between the atoms. Most metals' empty p shells aren't projected on, so their neighbours' counts and shares take in part of that weight.", "The empty d shell of Ca is projected on for the shares, and not for the counts.", "The d shell of Ca is wide enough to take in part of the neighbours' states, so its weight at the Fermi level can be too high."], "structure": {"cell": {"a": 10.818, "b": 4.518, "c": 8.698, "beta": 113.13}, "sites": [["Ca", "2a", 0, 0, 0], ["Ca", "4i", 0.3204, 0, 0.3494], ["Ag", "4i", 0.4062, 0, 0.736], ["Ga", "4i", 0.0189, 0, 0.3629], ["Ga", "4i", 0.2559, 0, 0.9222]], "relaxed_in": "r²SCAN", "starting_structure": "a calculated one from the Alexandria database"}, "values": {"filled_shells": {"Ag 4d": {"electrons_per_atom": 9.8, "centre_eV": -5.07, "lower_mark_eV": -5.6, "upper_mark_eV": -4.5}, "Ga 4s": {"electrons_per_atom": 1.3, "centre_eV": -6.16, "lower_mark_eV": -8.2, "upper_mark_eV": -2.3}, "Ga 4p": {"electrons_per_atom": 2.7, "centre_eV": -2.11, "lower_mark_eV": -5.9, "upper_mark_eV": -0.4}}, "states_at_the_fermi_level_per_eV_per_atom": 0.38, "mean_states_per_eV_per_atom_in_ranges_from_the_fermi_level": {"−1.5 to 0 eV": 0.5, "−0.3 to 0 eV": 0.46, "0 to 0.3 eV": 0.32, "0 to 1.5 eV": 0.31}, "shares_at_the_fermi_level_percent": {"Ga 4p": 58, "Ca 3d": 29, "Ag 4d": 3, "Ga 4s": 3, "the rest": 8}, "states_at_the_fermi_level_per_eV_per_atom_of_its_element": {"Ca 3d": 0.33, "Ag 4d": 0.05, "Ga 4s": 0.023, "Ga 4p": 0.5}}, "ground_state": {"method": "r²SCAN", "program": "our DFT code", "energy_above_hull_meV_per_atom": 22, "magnetic_order": "none"}, "notes_on_the_results": {"notes": ["Within 1.5 eV of the Fermi level the density of states, per eV and atom and averaged over about 0.1 eV, is highest (0.59) at −0.85 eV. It stays above half of that from −2.12 to +0.18 eV, which reaches beyond those 1.5 eV. Within 1.5 eV of the Fermi level it is lowest (0.25) at +0.40 eV."]}, "run_times": {"this_property": ["Our DFT code, r²SCAN single point with density of states, 2 runs (9 atoms, 9×9×9 k-mesh, 17×17×17 k-mesh for the density of states): 83 to 94 s each on 16 vCPUs (AMD EPYC).", "Of these, the runs added for the analysis of the shells (methods run: r²SCAN) used 25 vCPU-minutes.", "Of these, the runs added for the analysis of the Fermi level (methods run: r²SCAN) used 22 vCPU-minutes.", "A calculation may also rest on runs that weren't added for it."]}}